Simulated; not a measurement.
{"formula": "ZnAl2Se4", "space_group": "Fd-3m", "property": "surface energy and band edges", "of": {"face": "(1 1 0)", "termination": "half a plane of Se, with half a plane of Al at 0.13 Å, half a plane of Se at 0.27 Å and ZnAlSe2 at 2.01 Å beneath it as cut"}, "method": {"name": "r²SCAN on a slab, with HSE06 for the band edges that are marked so", "program": "dft", "known_error": "In our tests on ten faces, ionisation energies were on average 0.4 eV off in HSE06 and 0.8 in r²SCAN, and up to 1.1 and 1.7 too low (MgO), and seven faces' affinities 0.3 and 0.4 eV off on average, and up to 0.9 and 1.2; the surface energy is untested."}, "notes": ["The band edges are the crystal's own, and leave out the face's states in the gap.", "The cut isn't flat, but goes round some atoms.", "The cut breaks 10.1 Al–Se (2.56 Å) and 2.5 Zn–Se (2.46 Å) bonds per nm², for the two new faces together.", "The slab is bare and stoichiometric. A learned potential (PET-OMat) chose its cut and starting positions, from which r²SCAN relaxed it, with its middle held. A reconstruction may have been missed.", "The remaining notes are on the crystal's structure and ground state.", "A real form can lie above another if it is made at high pressure or temperature. DFT can also misrank two forms, as r²SCAN puts rutile above anatase, and hcp Co above bcc.", "The gap in r²SCAN is typically 20 to 30% too narrow, by our tests."], "caution": "Some of these results are doubtful; see the notes after them.", "structure": {"origin_choice": 2, "cell": {"a": 10.592}, "sites": [["Zn", "8a", 0.125, 0.125, 0.125], ["Al", "16d", 0.5, 0.5, 0.5], ["Se", "32e", 0.259, 0.259, 0.259]], "relaxed_in": "r²SCAN", "starting_structure": "a calculated one from the Materials Project", "slab": {"atoms": 70, "thickness_A": 18.7, "surface_cell": {"a": 7.49, "b": 10.59, "gamma": 90.0}}}, "values": {"surface_energy_J_per_m2": 0.66, "ionisation_energy_eV": 6.58, "electron_affinity_eV": 4.45, "ionisation_energy_hse06_eV": 6.87, "electron_affinity_hse06_eV": 4.37, "gap_at_face_eV": 1.54, "filled_surface_states_above_valence_top_eV": 0.59, "tensile_surface_stress_averaged_over_directions_N_per_m": 0.1, "outer_atoms_move_out_from_slab_middle_A": {"Se": 0.22}}, "ground_state": {"method": "r²SCAN", "program": "dft", "energy_above_hull_meV_per_atom": 42, "magnetic_order": "none"}, "notes_on_the_results": {"notes": ["Another cut of this face, which the learned potential puts about as low or lower, wasn't calculated to the end or failed a check.", "The remaining notes are on the crystal's structure and ground state.", "The crystal lies 42 meV per atom above another structure of this formula, a measured one (COD 1537366) in space group I-4."]}, "run_times": {"this_property": ["The learned potential PET-OMat, first guess at the structure, which DFT may not use (14 atoms): 11 s on 4 vCPUs (AMD EPYC).", "The learned potential PET-OMat, screening and relaxations of candidate slabs, 3 runs (at most 128 atoms): from 1.7 min (1 face) to 6.1 min (8 faces) on 16 vCPUs (AMD EPYC), summing to 11 min.", "r²SCAN relaxation in a fixed cell, 6 runs (6 k-points, cell with vacuum): from 35 s (42 atoms, 5 steps) to 2.1 min (84 atoms, 8 steps) on 16 vCPUs (AMD EPYC), summing to 6.5 min.", "r²SCAN single point, 11 runs: from 32 s (70 atoms, 6 k-points, cell with vacuum) to 6.7 min (84 atoms, 32 k-points, cell with vacuum) on 16 vCPUs (AMD EPYC), summing to 17 min.", "r²SCAN single point, 7 runs: from 14 s (14 atoms, 42 k-points) to 54 s (42 atoms, 6 k-points, cell with vacuum) on 4 vCPUs (AMD EPYC), summing to 4.3 min.", "r²SCAN single point with band energies, 3 runs (6 k-points, bands at 14 k-points, cell with vacuum): from 86 s (70 atoms) to 3.2 min (84 atoms) on 16 vCPUs (AMD EPYC), summing to 7.5 min.", "r²SCAN single point with band energies (14 atoms, 3×3×3 k-mesh, bands at 1 k-point): 7 s on 4 vCPUs (AMD EPYC).", "HSE06 single point with band energies (14 atoms, 3×3×3 k-mesh, bands at 1 k-point): 20 s on 16 vCPUs (AMD EPYC).", "HSE06 single point, 3 runs (cell with vacuum): from 78 s (42 atoms, 4 k-points) to 97 s (56 atoms, 2 k-points) on 16 vCPUs (AMD EPYC), summing to 4.2 min.", "Together these used 13 vCPU-hours.", "These runs were for 4 cuts of its faces together."]}}